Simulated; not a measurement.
{"formula": "TiVBi", "space_group": "I4/mmm", "property": "relaxed structure and formation energy", "method": {"name": "r²SCAN+rVV10", "program": "our DFT code", "known_error": "On layered crystals in our tests, it missed measured formation enthalpies by 0.08 eV per atom and volumes by 1.9% on average. Its competing phases and elements may have used any of our builds. Put on one zero, their energies agreed within 0.13 meV per atom in nine of ten, but about one magnetic run in fifty ended in another state."}, "notes": ["The values with spin–orbit coupling rest on a further run, with no atom moved and the spins started along c. All the others leave it out. In our tests on six compounds, our DFT code and VASP differed by 0.01 eV per atom on average in the coupling's effect on the formation energy.", "The hull is built from a list of measured and predicted phases of these elements, in the same method. Most of those were relaxed by a learned potential and then loosely by DFT, which in a few left the potential's cell as it was.", "In our tests the cohesive energies of 22 transition metals missed by 0.4 eV per atom on average, and a compound carries its elements' errors in proportion.", "Without spin–orbit coupling, which lowers free atoms of Tl, Pb, Bi and Po, the cohesive energy is too high.", "The states at the Fermi level are averaged over about 0.1 eV.", "r²SCAN+rVV10 can give a metal moments that are too large, or that the real one lacks, and can choose the wrong order."], "caution": "Some of these results are doubtful; see the notes after them.", "values": {"formation_energy_eV_per_atom": -0.063, "energy_above_hull_meV_per_atom": 112, "cohesive_energy_eV_per_atom": 4.2, "band_gap_eV": 0.0, "states_at_fermi_level_per_eV_per_atom": 0.72, "unenhanced_sommerfeld_coefficient_mJ_per_K2_per_mol_of_atoms": 1.69, "density_g_per_cm3": 7.87, "volume_Å3_per_atom": 21.66, "magnetic_order": "antiferromagnetic", "kind_of_order_is_decided_in_this_method": true, "net_moment_μB_per_formula_unit": 0.0, "formation_energy_with_spin_orbit_eV_per_atom": -0.045, "band_gap_with_spin_orbit_eV": 0.0, "states_at_fermi_level_with_spin_orbit_per_eV_per_atom": 0.81, "dimensions_of_bonding": 2, "is_polar": false, "nearest_neighbours_Å": {"Ti–V": 2.65, "Ti–Bi": 3.0}, "neighbours": {"Ti": "5 V (1 at 2.65 and 4 at 2.75 Å), 4 Bi at 3.00 Å and 4 Ti at 3.37 Å", "V": "5 Ti (1 at 2.65 and 4 at 2.75 Å), 4 V at 2.71 Å and 1 Bi at 3.19 Å", "Bi": "4 Ti at 3.00 Å, 1 V at 3.19 Å and 4 Bi at 3.37 Å"}, "lowest_mixture_of_other_formulas": [{"formula": "Ti8Bi9", "space_group": "P4/nmm", "share_of_atoms": 0.436, "formation_energy_eV_per_atom": -0.258, "structure_is_from": "the Materials Project"}, {"formula": "V", "share_of_atoms": 0.333}, {"formula": "Ti5Bi4", "space_group": "I4/m", "share_of_atoms": 0.231, "formation_energy_eV_per_atom": -0.269, "structure_is_from": "Alexandria"}], "energy_above_that_mixture_meV_per_atom": 112}, "structure": {"cell": {"a": 3.369, "c": 22.9}, "sites": [["Ti", "4e", 0, 0, 0.1623], ["V", "4e", 0, 0, 0.2781], ["Bi", "4e", 0, 0, 0.4175]], "relaxed_in": "r²SCAN+rVV10", "before_relaxation": {"source": "a calculated one from the Alexandria database", "space_group": "I4/mmm", "cell": {"a": 3.259, "c": 24.351}, "sites": [["Ti", "4e", 0, 0, 0.164], ["V", "4e", 0, 0, 0.2776], ["Bi", "4e", 0, 0, 0.4204]]}}, "notes_on_the_results": {"notes": ["DFT reaches this structure both by itself and after a learned potential has taken the relaxation's first steps. No distortion of lower symmetry was looked for, except any that an order of spins or orbitals brings, so the crystal may be unstable against one.", "In a separate calculation of its elastic constants at 0 K, a strain lowered the structure's energy, so it came out mechanically unstable. These values are for it undistorted.", "The strongest bonds, judged by their lengths, form layers, and the shortest contact between those is Bi–Bi at 3.78 Å.", "The formation energy is relative to ω-Ti (lower in r²SCAN+rVV10 than its usual form), bcc V and rhombohedral Bi.", "Another structure of this formula, one built by analogy with a form of TiVP, in space group Pnma, lies 23 meV per atom above the crystal."]}, "run_times": {"relaxation_and_ground_state": ["The learned potential PET-OMat, first guess at the structure, which DFT may not use (6 atoms): 6 s on 4 vCPUs (Intel Xeon).", "Our DFT code, r²SCAN+rVV10 single point, 21 runs: from 9 s (6 atoms, 392 k-points, light settings) to 32 s (12 atoms, 128 k-points, spin-polarised, light settings) on 4 vCPUs (Intel Xeon), summing to 7.6 min.", "Our DFT code, r²SCAN+rVV10 single point, 8 runs (12 atoms, spin-polarised, light settings): from 6 s (128 k-points) to 20 s (196 k-points) on 16 vCPUs, summing to 99 s.", "Our DFT code, r²SCAN+rVV10 relaxation, 3 runs (6 atoms): from 13 s (128 k-points, 4 steps) to 24 s (288 k-points, 7 steps) on 4 vCPUs (Intel Xeon), summing to 55 s.", "Our DFT code, r²SCAN+rVV10 relaxation, 7 runs: from 10 s (6 atoms, 288 k-points, spin-polarised, 6 steps) to 82 s (12 atoms, 484 k-points, spin-polarised, 9 steps) on 16 vCPUs, summing to 2.9 min.", "Our DFT code, r²SCAN+rVV10 single point with band energies (12 atoms, 484 k-points, bands at 100 k-points, spin-polarised): 17 s on 16 vCPUs (AMD EPYC).", "Our DFT code, r²SCAN+rVV10 single point with density of states (12 atoms, 98 k-points, 784-point k-mesh for the density of states, spin-polarised): 21 s on 16 vCPUs (Intel Xeon).", "Our DFT code, r²SCAN+rVV10+SOC single point with density of states (12 atoms, 98 k-points, 784-point k-mesh for the density of states): 63 s on 16 vCPUs (Intel Xeon).", "Together these used 2.2 vCPU-hours."]}}